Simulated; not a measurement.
{"formula": "V2Au3", "space_group": "P4/nmm", "property": "magnetic moments under pressure", "method": {"name": "r²SCAN, from cells of slightly less and more volume with the shape and atoms relaxed, at 0 K", "program": "dft", "known_error": "In our tests of r²SCAN on three strongly magnetic metals, the net moment's fall with pressure was within 12% of the measured one in two of them, but three times too small in YFe₂, and in 29 crystals whose d ln m/d ln V was 1 or more, another meta-GGA found no magnetic order in half, and typically differed by a factor of two in the rest."}, "notes": ["r²SCAN can give V, Cr or Mn moments that are too large, or that the real metal lacks, and may then make it far too soft. In one test, on ten metals in which a third or more of the atoms were of those elements and had at least 1 μB, three bulk moduli were 24 to 43% below the measured ones, and the rest within 18%.", "The values leave out spin–orbit coupling.", "The remaining notes are on the crystal's structure and ground state.", "r²SCAN can give a metal moments that are too large, or that the real one lacks, and can choose the wrong order.", "r²SCAN's large moments on V made several metals' volumes over 5% too large in our tests."], "values": {"log_moment_slope_with_log_volume": 1.06, "hydrostatic_bulk_modulus_GPa": 135}, "structure": {"origin_choice": 2, "cell": {"a": 3.374, "c": 14.441}, "sites": [["V", "2c", 0.25, 0.25, 0.0531], ["V", "2c", 0.25, 0.25, 0.6501], ["Au", "2c", 0.25, 0.25, 0.2534], ["Au", "2c", 0.25, 0.25, 0.4468], ["Au", "2c", 0.25, 0.25, 0.856]], "relaxed_in": "r²SCAN", "starting_structure": "a calculated one from the Open Quantum Materials Database"}, "ground_state": {"method": "r²SCAN", "program": "dft", "energy_above_hull_meV_per_atom": 33, "magnetic_order": "antiferromagnetic"}, "notes_on_the_results": {"notes": ["With 2% less and more volume (steps of 0.02 in ln V), and the shape and atoms relaxed, in the same magnetic order, the pressure changes by +2.93 and −2.47 GPa, which is a bulk modulus of 135 GPa. Each 1% of volume changes a by 0.36% and c by 0.27%.", "The integral of the spin density's size, which is 0.96 μB per atom, changes by −2.44% when squeezed and by +1.80% when stretched, so d ln m/d ln V is 1.06."]}, "run_times": {"this_property": ["r²SCAN relaxation in a fixed cell, 7 runs (10 atoms, 576 k-points, spin-polarised): from 30 s to 1.9 min (both of those: 3 steps) on 16 vCPUs, summing to 8.9 min."]}}